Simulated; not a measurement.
{"formula": "BaMn3Ti18O38", "space_group": "P-1", "property": "magnetic ground state among collinear orders", "method": {"name": "r²SCAN+U (U = 1.7 eV on Mn and 1.4 eV on Ti)", "program": "dft", "known_error": "On oxides and halides with a U in our tests, it told rightly whether a magnet has a net moment or is an antiferromagnet in 158 of 184, missed measured ordered moments by 0.3 μB on average, and gave an order to 10 of 11 that really have none. Its competing phases and elements may have used any of our builds. Put on one zero, their energies agreed within 0.13 meV per atom in nine of ten, but about one magnetic run in fifty ended in another state."}, "notes": ["The moments are spins alone, and a site's is that within a sphere whose radius is about 0.4 of its atom's shortest bond.", "A label such as Mn1 counts that element's sites, in the structure's order.", "The crystal's structure is within 0.1 Å of space group R-3.", "In our tests on oxides, the gap in r²SCAN with a U missed measured ones by 0.5 eV on average, and was about as often too wide as too narrow.", "With a U, an order of the d orbitals can distort a crystal far more than it really does."], "caution": "Some of these results are doubtful; see the notes after them.", "values": {"magnetic_order": "ferrimagnetic", "kind_of_order_is_decided_in_this_method": false, "net_moment_μB_per_formula_unit": 11.0, "magnetisation_T": 0.19, "site_moments_μB": {"Mn1": 4.29, "Mn2": 4.03, "Ti7": -0.34, "Ti3": -0.35, "Ti1": -0.6}, "list_of_orders": [{"order": "the ground state's order (spins opposed in none of the Ti7–Ti7 pairs at 2.80 Å, all of the Mn2–Ti1 pairs at 3.51 Å, none of the Mn1–Mn2 pairs at 3.98 Å and all of the Mn1–Ti1 pairs at 4.88 Å)", "energy_meV_per_magnetic_atom": -3.6}, {"order": "spins opposed in none of the Ti7–Ti7 pairs at 2.80 Å, all of the Mn2–Ti1 pairs at 3.51 Å, all of the Mn1–Mn2 pairs at 3.98 Å and none of the Mn1–Ti1 pairs at 4.88 Å", "energy_meV_per_magnetic_atom": -3.3}, {"order": "spins opposed in none of the Ti7–Ti7 pairs at 2.80 Å, all of the Mn2–Ti1 pairs at 3.51 Å, none of the Mn1–Mn2 pairs at 3.98 Å and none of the Mn1–Ti1 pairs at 4.88 Å", "energy_meV_per_magnetic_atom": -3.0}, {"order": "parallel spins", "energy_meV_per_magnetic_atom": 0}, {"order": "spins opposed in all of the Ti7–Ti7 pairs at 2.80 Å, all of the Mn2–Ti1 pairs at 3.51 Å, none of the Mn1–Mn2 pairs at 3.98 Å and all of the Mn1–Ti1 pairs at 4.88 Å", "energy_meV_per_magnetic_atom": 34}]}, "structure": {"cell": {"a": 9.206, "b": 9.218, "c": 9.244, "alpha": 68.99, "beta": 69.08, "gamma": 69.11}, "sites": [["Ba", "1a", 0, 0, 0], ["Mn", "1h", 0.5, 0.5, 0.5], ["Mn", "2i", 0.31, 0.3091, 0.3101], ["Ti", "2i", 0.0211, 0.1233, 0.3477], ["Ti", "2i", 0.0866, 0.4711, 0.6367], ["Ti", "2i", 0.1204, 0.3544, 0.021], ["Ti", "2i", 0.1515, 0.7173, 0.3121], ["Ti", "2i", 0.2835, 0.6901, 0.8482], ["Ti", "2i", 0.3105, 0.1514, 0.7155], ["Ti", "2i", 0.3544, 0.0223, 0.1188], ["Ti", "2i", 0.3587, 0.9154, 0.5286], ["Ti", "2i", 0.4689, 0.6366, 0.0875], ["O", "2i", 0.0095, 0.4877, 0.8507], ["O", "2i", 0.0613, 0.7558, 0.8564], ["O", "2i", 0.0743, 0.2438, 0.7061], ["O", "2i", 0.081, 0.6994, 0.539], ["O", "2i", 0.1322, 0.4892, 0.3919], ["O", "2i", 0.1491, 0.9889, 0.5129], ["O", "2i", 0.1549, 0.9373, 0.2378], ["O", "2i", 0.2136, 0.2111, 0.2087], ["O", "2i", 0.2428, 0.1522, 0.9374], ["O", "2i", 0.2455, 0.7039, 0.0749], ["O", "2i", 0.2938, 0.9253, 0.7563], ["O", "2i", 0.2986, 0.4577, 0.9219], ["O", "2i", 0.3055, 0.3753, 0.627], ["O", "2i", 0.3703, 0.6953, 0.6254], ["O", "2i", 0.377, 0.6266, 0.3051], ["O", "2i", 0.3909, 0.132, 0.4911], ["O", "2i", 0.4586, 0.9229, 0.2975], ["O", "2i", 0.485, 0.852, 0.0093], ["O", "2i", 0.4894, 0.3925, 0.1321]], "relaxed_in": "r²SCAN+U (U = 1.7 eV on Mn and 1.4 eV on Ti)", "starting_structure": "a measured one from the Crystallography Open Database"}, "ground_state": {"method": "r²SCAN+U", "program": "dft", "energy_above_hull_meV_per_atom": 0}, "notes_on_the_results": {"notes": ["By their coarse meshes of k-points, the list's energies can be several meV off.", "The crystal's relaxation began in space group R-3 with 60 atoms in the primitive cell, and didn't keep that symmetry.", "The magnetic order is undecided, since the lowest states are too close to rank with confidence. One of them has opposed spins and no net moment, and the values are for another. Spins are parallel out to 3.09 Å, and opposed in all of the Mn2–Ti1 pairs at 3.51 Å and in all of the Mn2–Ti7 pairs at 3.51 Å.", "This is the lowest state found from 36 collinear starts. The list's distances and energies, per magnetic atom, are from rougher runs with fewer k-points, on one structure close to the final one. With the two compared states relaxed and with the full k-points, this state lies 3.6 meV per magnetic atom below parallel spins. The list leaves out further states, from −2.9 up. In the list, the state at +34 is a metal. The atoms that count as magnetic here are all of the Mn and 1/3 of the Ti.", "The starting structure's symmetry leaves electrons in a partly filled degenerate level, so strains that split it were tried too, and led to this state.", "Parallel spins gain 16.8 meV per magnetic atom on leaving the crystal's symmetry, under which the electrons share a degenerate level's orbitals equally. That comes from filling some of those orbitals rather than others, together with the distortion, and mostly from the filling if the atoms hardly move. The comparison of the orders allows for it.", "The electrons with a U may settle in several states, and this is the lowest that a search found in this cell. The orbitals with a U have less symmetry than the starting structure, and the atoms were free to follow."]}}